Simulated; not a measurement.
{"formula": "Hf2ON2", "space_group": "P1", "property": "refractive index and optical absorption", "method": {"name": "r²SCAN by independent particles, moved to HSE06's gap, without excitons, local fields, phonons or spin–orbit coupling", "program": "dft", "known_error": "In our tests on 54 crystals with direct gaps over 1.2 eV, it missed the refractive index measured below the gap by 3% on average, while Abbe numbers were about a quarter too high, and absorption near the edge was often only half the measured."}, "notes": ["The onsets share the error of HSE06's gap. In our tests on 150 semiconductors to which it gave 1 to 4 eV, HSE06 missed the measured gap by 0.3 eV on average, and was up to about 1 eV too narrow in ionic ones.", "The remaining notes are on the crystal's structure and ground state.", "The gap in r²SCAN is typically 20 to 30% too narrow, by our tests."], "values": {"refractive_index_at_long_wavelengths": 2.47, "electronic_permittivity": 6.12, "refractive_index_at_589_nm": 2.57, "refractive_index_at_589_nm_by_polarisation": {"at 45° from c": 2.56, "at 25° from b": 2.57, "at 17° from a": 2.58}, "birefringence_at_long_wavelengths": 0.023, "birefringence_at_589_nm": 0.027, "abbe_number": 21, "onset_of_direct_absorption_at_1_per_μm_eV": 3.74, "onset_above_band_gap_eV": 0.56, "onset_of_direct_absorption_at_10_per_μm_eV": 4.25, "direct_absorption_at_589_nm_per_μm": 0, "efficiency_of_an_ideal_solar_cell_0.5_μm_thick_by_direct_absorption_percent": 0.9}, "structure": {"cell": {"a": 8.692, "b": 8.697, "c": 8.7, "alpha": 109.37, "beta": 109.34, "gamma": 109.49}, "sites": [["Hf", "1a", 0, 0, 0], ["Hf", "1a", 0.0036, 0.5179, 0.5026], ["Hf", "1a", 0.0266, 0.2865, 0.7394], ["Hf", "1a", 0.2073, 0.7483, 0.9542], ["Hf", "1a", 0.2368, 0.9644, 0.6989], ["Hf", "1a", 0.2468, 0.4747, 0.213], ["Hf", "1a", 0.279, 0.247, 0.5212], ["Hf", "1a", 0.4467, 0.2072, 0.2286], ["Hf", "1a", 0.479, 0.4891, 0.9697], ["Hf", "1a", 0.4891, 0.9888, 0.4798], ["Hf", "1a", 0.5254, 0.7816, 0.7427], ["Hf", "1a", 0.7127, 0.758, 0.4595], ["Hf", "1a", 0.7366, 0.0313, 0.2706], ["Hf", "1a", 0.75, 0.5363, 0.786], ["Hf", "1a", 0.7831, 0.2551, 0.0304], ["Hf", "1a", 0.9613, 0.7106, 0.2399], ["O", "1a", 0.0248, 0.2603, 0.4729], ["O", "1a", 0.515, 0.4667, 0.23], ["O", "1a", 0.5309, 0.0499, 0.7612], ["O", "1a", 0.538, 0.2717, 0.5233], ["O", "1a", 0.7207, 0.2741, 0.2524], ["O", "1a", 0.7272, 0.7713, 0.2166], ["O", "1a", 0.771, 0.7657, 0.7174], ["O", "1a", 0.9739, 0.2244, 0.9381], ["N", "1a", 0.0355, 0.5057, 0.2595], ["N", "1a", 0.2217, 0.2407, 0.2615], ["N", "1a", 0.2239, 0.9655, 0.4418], ["N", "1a", 0.2326, 0.0178, 0.9558], ["N", "1a", 0.2501, 0.2285, 0.7573], ["N", "1a", 0.2671, 0.5458, 0.0071], ["N", "1a", 0.267, 0.7297, 0.7269], ["N", "1a", 0.4518, 0.7269, 0.4587], ["N", "1a", 0.4635, 0.9605, 0.219], ["N", "1a", 0.485, 0.5335, 0.7479], ["N", "1a", 0.7155, 0.449, 0.977], ["N", "1a", 0.7526, 0.9892, 0.0236], ["N", "1a", 0.7698, 0.0327, 0.5356], ["N", "1a", 0.9418, 0.483, 0.71], ["N", "1a", 0.9563, 0.7381, 0.5003], ["N", "1a", 0.9999, 0.7732, 0.0325]], "relaxed_in": "r²SCAN", "starting_structure": "a calculated one from the Materials Project"}, "ground_state": {"method": "r²SCAN", "program": "dft", "energy_above_hull_meV_per_atom": 1, "magnetic_order": "none"}, "notes_on_the_results": {"notes": ["Every transition is moved up by 0.75 eV, which makes the least direct gap 3.28 eV, as in HSE06. The band gap in HSE06 is 3.18 eV, and without phonons nothing is absorbed between the two.", "The transition across r²SCAN's least direct gap, at Γ, is weak: its Kane energy 2|p|²/m is 0.07 eV, as a mean over polarisations. The first transition at that point whose mean Kane energy is 1 eV or more lies 0.73 eV higher.", "Direct absorption that is under 1 per μm, but can still matter in a thick piece, begins at the least direct gap of 3.28 eV.", "Some polarisation reaches 1 per μm at 3.58 eV, and at 3.88 eV all of them do, a spread of 0.30 eV. The first polarisation lies at 37° from b and the last at 47° from c, 82° apart.", "Up to 10 eV, the mean ε₂, smoothed by 0.1 eV, has peaks of 7.5 at 5.4 eV and 7.1 at 7.2 eV.", "Sunlight (AM1.5G) offers 1.1 mA/cm² above the band gap of 3.18 eV, of which a film 500 nm thick on a mirror, with no reflection at its front, absorbs 0.4 by direct transitions. With only the radiative loss of a perfect absorber with that gap, a film's efficiency would be 0.9%."]}, "run_times": {"this_property": ["HSE06 single point with band energies (40 atoms, 3×3×3 k-mesh, bands at 8 k-points): 2.4 min on 32 vCPUs (AMD EPYC).", "r²SCAN single point with independent-particle optics (40 atoms, 48 k-points, 464 bands, k·p interpolation between the k-points): 3.2 min on 16 vCPUs (AMD EPYC).", "r²SCAN single point with independent-particle optics (40 atoms, 48 k-points, 1 k-point for the optics, 141 empty bands): 1.8 min on 16 vCPUs (AMD EPYC).", "Together these used 2.6 vCPU-hours."]}}